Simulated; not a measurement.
{"formula": "PtHg2", "space_group": "P4/mmm", "property": "the elastic constants, and the bulk, shear and Young's moduli, in a hybrid", "method": {"name": "small strains in a hybrid, starting from the crystal as relaxed in r²SCAN0", "program": "dft", "run_in": "r²SCAN0", "as_run": ["The DFT code strained the relaxed crystal in r²SCAN0. Its stresses are corrected for a coarse k-mesh by runs of r²SCAN. r²SCAN has next to no gap there, so that correction is rough. With unscreened exchange a metal's shear constants may be further off."], "in_general": "The crystal is strained slightly along each independent direction, in the hybrid that relaxed it and its own magnetic order. Each cell's atoms are relaxed on a coarse k-mesh, and r²SCAN's change of stress on a fine one corrects for that, except in a magnetic or correlated insulator, or where a strain nearly closes r²SCAN's gap. The moduli are Hill's means at 0 K. The DFT code relaxes the crystal and each strained cell's atoms, and gives the stresses. Our own scripts combine them and fit the constants."}, "caution": "Some of these results are doubtful; see the notes after them.", "values": {"bulk_modulus_in_GPa": 109, "shear_modulus_in_GPa": 36, "Young's_modulus_in_GPa": 97}, "structure": {"cell": {"a": 4.724, "c": 2.948}, "sites": [["Pt", "1a", 0, 0, 0], ["Hg", "2e", 0, 0.5, 0.5]], "relaxed_in": "r²SCAN0", "starting_structure": "a measured one from the Crystallography Open Database"}, "notes_on_the_results": {"notes": ["The DFT code strained the relaxed crystal in r²SCAN0. Its stresses are corrected for a coarse k-mesh by runs of r²SCAN. r²SCAN has next to no gap there, so that correction is rough. With unscreened exchange a metal's shear constants may be further off.", "Elastic constants in GPa (atoms relaxed under strains of about 2%, x along a and y in the plane of a and b): C₁₁ = 180, C₁₂ = 38.2, C₁₃ = 84.9, C₃₃ = 230, C₄₄ = 41.3, C₆₆ = 10.2.", "A polycrystal, by Hill's mean: bulk modulus 109 GPa, shear modulus 36.0 GPa, Young's modulus 97.2 GPa, Poisson's ratio 0.35. The crystal is so anisotropic that the mean is only a rough guide, since Reuss's and Voigt's bounds put the shear modulus between 27.8 and 44.1 GPa.", "With 686 k-points on the coarse mesh in place of 539, the bulk and shear moduli are 109 and 34.2 GPa, and single strains' stiffnesses move by up to 10%.", "Held at the hybrid's lattice and not its own, and with its atoms relaxed, r²SCAN gives a bulk modulus of 111 GPa and a shear modulus of 30.9 GPa."], "on_the_method": {"caveats": ["With 686 k-points on the coarse mesh in place of 539, the bulk and shear moduli are 109 and 34.2 GPa, and single strains' stiffnesses move by up to 10%."]}}, "run_times": {"this_calculation": ["r²SCAN relaxation in a fixed cell for the elastic constants, 5 runs (3 atoms, 6,400 k-points, 1 step): 20 to 26 s each on 16 vCPUs, summing to 1.9 min.", "r²SCAN0 relaxation in a fixed cell for the elastic constants, 4 runs (3 atoms, 539 k-points, 1 step): 88 s to 2.1 min each on 16 vCPUs (Intel Xeon), summing to 7.1 min.", "r²SCAN single point for the elastic constants, 9 runs (3 atoms): from 6 s (539 k-points) to 41 s (6,400 k-points) on 4 vCPUs (Intel Xeon), summing to 1.8 min.", "r²SCAN single point for the elastic constants, 3 runs (3 atoms, 6,400 k-points): 9 to 13 s each on 16 vCPUs (AMD EPYC), summing to 33 s.", "r²SCAN0 single point for the elastic constants, 4 runs (3 atoms, 686 k-points): 39 to 85 s each on 16 vCPUs (AMD EPYC), summing to 3.9 min.", "Together these used 3.7 vCPU-hours."]}}